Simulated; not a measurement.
{"formula": "K2NbBr6", "space_group": "P2_1/c", "property": "refractive index and optical absorption", "method": {"name": "r²SCAN+rVV10 by independent particles, moved to HSE06's gap, without excitons, local fields, phonons or spin–orbit coupling", "program": "dft", "known_error": "We have no test on magnets, and in our tests on 54 other crystals with direct gaps over 1.2 eV, it missed the refractive index measured below the gap by 3% on average."}, "notes": ["The onsets share the error of HSE06's gap. In our one test on a magnet of a 4d or 5d metal HSE06's gap was about 2 eV wider than the measured one, and in 44 magnetic insulators of 3d metals it missed by 0.7 eV on average.", "Coordinates of k are in the reciprocal axes of the conventional cell.", "The remaining notes are on the crystal's structure and ground state.", "Without a U, the gap in r²SCAN+rVV10 of a compound with moments on an open d shell can be several times too narrow.", "r²SCAN+rVV10 can choose the wrong magnetic order, or give one to a crystal that really has none."], "caution": "Some of these results are doubtful; see the notes after them.", "values": {"refractive_index_at_long_wavelengths": 2.06, "electronic_permittivity": 4.25, "refractive_index_at_589_nm": 1.92, "refractive_index_at_589_nm_by_polarisation": {"along b": 1.89, "at 25° from a": 1.9, "at 11° from c": 1.97}, "birefringence_at_long_wavelengths": 0.068, "birefringence_at_589_nm": 0.08, "abbe_number": null, "onset_of_direct_absorption_at_1_per_μm_eV": 1.45, "onset_above_band_gap_eV": 0.06, "onset_of_direct_absorption_at_10_per_μm_eV": 1.48, "direct_absorption_at_589_nm_per_μm": 0, "efficiency_of_an_ideal_solar_cell_0.5_μm_thick_by_direct_absorption_percent": 13.1}, "structure": {"cell": {"a": 7.34, "b": 7.575, "c": 12.518, "beta": 125.99}, "sites": [["K", "4e", 0.2669, 0.0661, 0.7497], ["Nb", "2a", 0, 0, 0], ["Br", "4e", 0.1789, 0.0021, 0.2478], ["Br", "4e", 0.2307, 0.718, 0.0338], ["Br", "4e", 0.3214, 0.1966, 0.0369]], "relaxed_in": "r²SCAN+rVV10", "starting_structure": "a calculated one from the Alexandria database"}, "ground_state": {"method": "r²SCAN+rVV10", "program": "dft", "energy_above_hull_meV_per_atom": 0, "magnetic_order": "ferromagnetic"}, "notes_on_the_results": {"notes": ["Every transition is moved up by 0.95 eV, which makes the least direct gap 1.45 eV, as in HSE06. The band gap in HSE06 is 1.38 eV, and without phonons nothing is absorbed between the two.", "The transition across r²SCAN+rVV10's least direct gap, at a point near k = (0.27, 0.33, −0.35), is forbidden or nearly so: its Kane energy 2|p|²/m is under 0.01 eV. No transition at that point up to 3.0 eV higher has a mean Kane energy of 1 eV. But absorption is strong just above that gap, so the transition across the least direct gap doesn't describe the edge.", "Up to 8 eV, the mean ε₂, smoothed by 0.1 eV, has peaks of 3.2 at 1.6 eV, 4.0 at 4.0 eV, 4.1 at 6.3 eV and 3.2 at 7.6 eV.", "The mean index rises by 0.3098 from 656 to 486 nm, for an Abbe number of 3.0, which doesn't count, since the crystal absorbs at or near those wavelengths.", "Sunlight (AM1.5G) offers 33.5 mA/cm² above the band gap of 1.38 eV, of which a film 500 nm thick on a mirror, with no reflection at its front, absorbs 13.4 by direct transitions. With only the radiative loss of a perfect absorber with that gap, a film's efficiency would be 13.1%. That is as uncertain as the absorption near the edge.", "The shift exceeds the gap that it corrects, so the strength of the absorption near the edge is uncertain. Where that absorption is strong, the index is uncertain too, even at long wavelengths. In a magnet one shift for all transitions is crude, and those within an ion's own shell, which colour many such crystals, are missing."]}, "run_times": {"this_property": ["HSE06 single point with band energies (18 atoms, 18 k-points, bands at 8 k-points, spin-polarised): 97 s on 32 vCPUs (Intel Xeon).", "r²SCAN+rVV10 single point with independent-particle optics (18 atoms, 80 k-points, 40-point k-mesh for the optics, 182 bands, k·p interpolation between the k-points, spin-polarised): 70 s on 16 vCPUs (AMD EPYC).", "r²SCAN+rVV10 single point with independent-particle optics (18 atoms, 80 k-points, 1 k-point for the optics, 34 empty bands, spin-polarised): 1.7 min on 16 vCPUs (Intel Xeon).", "Together these used 97 vCPU-minutes."]}}